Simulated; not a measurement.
{"formula": "BiScRuO6", "space_group": "P-31c", "property": "Bader charges", "method": {"name": "r²SCAN, with Bader's analysis of the density", "program": "our DFT code", "known_error": "In our tests on over 100 crystals, our DFT code's and VASP's mean charges of an element differed by 0.01 e in the median, and by about 0.3 e at most, in perchlorates, where our DFT code's match a calculation with all the electrons."}, "notes": ["A Bader charge is not an oxidation state: in a salt it's usually smaller, and in an alloy it also counts how the atoms share the space.", "Our own script averages the atoms' charges, and gives any maximum of the density on a bond between two like atoms of a non-metal or metalloid to those atoms.", "Electrons between the atoms, as in an electride, count as an atom's unless the density has a maximum there.", "The values leave out spin–orbit coupling.", "The remaining notes are on the crystal's structure and ground state.", "Without a U, r²SCAN can turn an insulating oxide or halide with moments into a metal.", "The magnetic orders were compared without spin–orbit coupling, which is strong on Ru, and can change which is lowest.", "r²SCAN can give a metal moments that are too large, or that the real one lacks, and can choose the wrong order."], "structure": {"cell": {"a": 5.252, "c": 9.449}, "sites": [["Bi", "2b", 0, 0, 0], ["Sc", "2c", "1/3", "2/3", 0.25], ["Ru", "2d", "2/3", "1/3", 0.25], ["O", "12i", 0.0206, 0.3683, 0.635]], "relaxed_in": "r²SCAN", "starting_structure": "a calculated one from the Alexandria database"}, "values": {"mean_charges_e": {"Bi": 2.25, "Sc": 2.1, "Ru": 2.15, "O": -1.08}, "mean_basin_volumes_Å3": {"Bi": 15.9, "Sc": 8.2, "Ru": 9.7, "O": 13.2}}, "ground_state": {"method": "r²SCAN", "program": "our DFT code", "energy_above_hull_meV_per_atom": 46, "magnetic_order": "ferromagnetic"}, "run_times": {"this_property": ["Our DFT code, r²SCAN single point with Bader charges (18 atoms, 600 k-points, spin-polarised): 30 s on 16 vCPUs (AMD EPYC)."]}}